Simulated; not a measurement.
{"formula": "KLi6SbO6", "space_group": "R-3m", "property": "Bader charges", "method": {"name": "r²SCAN, with Bader's analysis of the density", "program": "our DFT code", "known_error": "In our tests on over 100 crystals, our DFT code's and VASP's mean charges of an element differed by 0.01 e in the median, and by about 0.3 e at most, in perchlorates, where our DFT code's match a calculation with all the electrons."}, "notes": ["A Bader charge is not an oxidation state: in a salt it's usually smaller, and in an alloy it also counts how the atoms share the space.", "Our own script averages the atoms' charges, and gives any maximum of the density on a bond between two like atoms of a non-metal or metalloid to those atoms.", "The values leave out spin–orbit coupling.", "The remaining notes are on the crystal's structure and ground state.", "The gap in r²SCAN is typically 20 to 30% too narrow, by our tests."], "values": {"mean_charges_e": {"K": 0.81, "Li": 0.88, "Sb": 2.99, "O": -1.51}, "mean_basin_volumes_Å3": {"K": 17.6, "Li": 2.9, "Sb": 9.2, "O": 15.9}}, "structure": {"cell": {"a": 8.23, "c": 7.139}, "sites": [["K", "3a", 0, 0, 0], ["Li", "18g", 0.3435, 0, 0.5], ["Sb", "3b", 0, 0, 0.5], ["O", "18h", 0.1182, 0.8818, 0.655]], "relaxed_in": "r²SCAN", "starting_structure": "a calculated one, made by putting other elements into a structure from the Materials Project or the Crystallography Open Database and relaxing it with the learned potential PET-OMat"}, "ground_state": {"method": "r²SCAN", "program": "our DFT code", "energy_above_hull_meV_per_atom": 0, "magnetic_order": "none"}, "run_times": {"this_property": ["Our DFT code, r²SCAN single point with Bader charges (14 atoms, 7×7×7 k-mesh): 17 s on 4 vCPUs (Intel Xeon)."]}}